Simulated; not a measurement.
{"material": "W₅Si₃ on H-terminated diamond(001)", "family": "contacts to diamond", "design": {"semiconductor": "diamond", "face": "(001)", "contact": "W5Si3", "termination": "H"}, "name": "W₅Si₃ on H-terminated diamond(001)", "semiconductor": "diamond", "semiconductor_face": "(001)", "contact": "W5Si3", "contact_structure": "W₅Si₃ type", "contact_space_group": "I4/mcm", "spin": "none, so any magnetic order is left out", "terminating_element": "H", "segregated_element": null, "method": "Periodic cells of alternating semiconductor and contact, each with two interfaces and its own orientation of the contact, which takes the strain. The learned potential PET-MAD chose each cell's endings and arrangement. Our DFT code then relaxed all but the semiconductor's middle in r²SCAN (PAW, 480 eV). A barrier joins r²SCAN's Fermi level to the bulk's HSE06 band edges through the electrostatic potential in that middle, with spin–orbit coupling in the valence edge. It and the interface energy are means of the cell's two interfaces. The interface energy is against the bulk semiconductor and the strained contact, whose strain energy is the learned potential's, at the chemical potentials given, which are in the middle of any range that is left free, and against the pure element for any added atoms. That with no reservoir has each cell at the potentials that favour it least, of those that the two crystals allow. A relaxation has settled once its forces are under 0.12 eV/Å and the next step promises under 0.03 eV, or once they are under 0.35 eV/Å and two steps have gained under 0.03 eV.", "check_against_measurements": {"summary": "This method failed its comparison with measurements on such contacts. Against published hole barriers of 38 contacts on bare or terminated diamond, it was 0.62 eV off (root mean square), and 0.31 eV too high on average. The difference between two contacts or terminations was 0.66 eV off, which ties with the 0.67 eV of predicting none. Compounds and interface energies are unchecked. That comparison came before terminated faces were made to keep their order, and a rerun of most of those cases was no better. The calculated gap is 5.30 eV, against a measured 5.47 (as quoted by Baumann and Nemanich, Journal of Applied Physics 83, 2072, 1998). So these values are this method's, and aren't known to be a real contact's.", "properties": {}}, "notes": ["with one cell, the barrier is that of the arrangement found, and another search could give a different one", "every interface is clean and at 0 K; the search lets the outer 3 to 4 Å of each crystal mix, which for a reactive metal can take up most or all of the contact, as that may be only 11 Å thick", "the search is short and can miss the lowest arrangement, and the barriers have no image lowering or band bending", "the k-mesh is shifted to leave out the zone's centre, so states at a band's very edge aren't sampled; a negative barrier means that the Fermi level lies in the band, and its size is rough", "VASP supplied the band edges' small steps from the k-mesh to the true extrema, and the spin–orbit shift", "each face has one terminating atom for each of its outer atoms, and the search favoured arrangements that keep that layer on it under the contact"], "caution": "Some of these results are doubtful; see the notes after them.", "electron_barrier_eV": 4.94, "hole_barrier_eV": 0.35, "hse06_band_gap_eV": 5.3, "interface_energy_J_per_m2": 2.26, "interface_energy_with_no_reservoir_J_per_m2": 2.34, "values_are": "means over the cells", "cells_without_a_result": 0, "barrier_standard_error_eV": 0.14, "barrier_standard_error_is": "from the 0.14 eV by which such a contact's cells usually scatter", "chemical_potentials_against_the_elements_eV": {"C": 0.0, "W": -0.13, "Si": -0.21}, "cells": [{"contact_face": "(100)", "contact_strains_percent": [4.7, 1.9], "area_angstrom2": 50.7, "formula": "C160H16Si18W26", "electron_barrier_eV": 4.94, "hole_barrier_eV": 0.35, "interface_energy_J_per_m2": 2.26, "k_mesh": [6, 4, 1], "largest_force_eV_per_angstrom": 0.275, "relaxation_settled": true, "thickest_mixed_layer_angstrom": 0.0, "contact_atoms": 44, "contact_atoms_over_3.6_angstrom_from_the_semiconductors": 44, "structure_from_the_learned_potential": {"lattice_angstrom": [[5.035, 0.0, 0.0], [0.0, 10.071, 0.0], [2.626, 3.662, 36.966]], "species": ["Si", "Si", "W", "W", "W", "W", "Si", "Si", "W", "W", "Si", "Si", "H", "H", "H", "H", "H", "H", "H", "H", "C", "C", "C", "C", "C", "C", "C", "C", "C", "C", "C", "C", "C", "C", "C", "C", "C", "C", "C", "C", "C", "C", "C", "C", "C", "C", "C", "C", "C", "C", "C", "C", "C", "C", "C", "C", "C", "C", "C", "C", "C", "C", "C", "C", "C", "C", "C", "C", "C", "C", "C", "C", "C", "C", "C", "C", "C", "C", "C", "C", "C", "C", "C", "C", "C", "C", "C", "C", "C", "C", "C", "C", "C", "C", "C", "C", "C", "C", "C", "C", "C", "C", "C", "C", "C", "C", "C", "C", "C", "C", "C", "C", "C", "C", "C", "C", "C", "C", "C", "C", "C", "C", "C", "C", "C", "C", "C", "C", "C", "C", "C", "C", "C", "C", "C", "C", "C", "C", "C", "C", "C", "C", "C", "C", "C", "C", "C", "C", "C", "C", "C", "C", "C", "C", "C", "C", "C", "C", "C", "C", "C", "C", "C", "C", "C", "C", "C", "C", "C", "C", "C", "C", "C", "C", "C", "C", "C", "C", "C", "C", "H", "H", "H", "H", "H", "H", "H", "H", "Si", "Si", "W", "W", "Si", "Si", "W", "W", "W", "W", "Si", "Si", "W", "W", "W", "W", "Si", "Si", "W", "W", "Si", "Si", "W", "W", "W", "W", "Si", "Si", "W", "W", "W", "W"], "cartesian_positions_angstrom": [[0.007, 5.922, -14.954], [2.525, 9.28, -14.951], [0.008, 0.406, -14.051], [2.526, 4.724, -14.051], [1.265, 7.6, -13.362], [3.783, 7.602, -13.36], [3.78, 2.561, -13.09], [1.262, 2.568, -13.087], [0.003, 4.876, -12.763], [2.513, 0.26, -12.759], [0.011, 9.308, -11.85], [2.524, 5.894, -11.848], [3.789, 2.538, -8.942], [1.257, 2.545, -8.945], [3.78, 7.576, -8.949], [1.266, 10.053, -8.945], [1.27, 5.018, -8.939], [1.26, 7.589, -8.946], [3.781, 10.045, -8.936], [3.786, 5.018, -8.939], [3.783, 2.966, -7.938], [1.266, 9.627, -7.941], [3.782, 8.004, -7.945], [1.256, 2.968, -7.939], [3.783, 9.616, -7.933], [1.264, 4.583, -7.939], [1.258, 8.012, -7.939], [3.786, 4.583, -7.939], [2.519, 2.612, -7.132], [5.039, 2.614, -7.123], [2.522, 9.974, -7.129], [2.524, 7.654, -7.134], [5.043, 9.979, -7.128], [5.034, 7.651, -7.128], [2.525, 4.938, -7.133], [5.043, 4.939, -7.131], [5.035, 1.26, -6.315], [2.519, 1.258, -6.317], [2.523, 6.294, -6.321], [5.035, 6.294, -6.318], [5.039, 3.78, -6.139], [0.002, 8.816, -6.139], [2.519, 8.812, -6.136], [2.52, 3.773, -6.14], [1.263, 6.292, -5.389], [3.777, 1.26, -5.386], [1.261, 1.258, -5.387], [3.778, 6.29, -5.386], [1.259, 8.812, -5.293], [3.78, 8.813, -5.294], [3.78, 3.778, -5.29], [1.258, 3.778, -5.291], [1.258, 0.007, -4.448], [1.257, 7.542, -4.451], [3.776, 5.046, -4.448], [3.776, 0.008, -4.448], [3.776, 7.544, -4.453], [1.262, 5.044, -4.449], [3.777, 2.509, -4.445], [1.261, 2.51, -4.448], [2.518, 7.553, -3.561], [2.518, 0.0, -3.561], [2.518, 2.518, -3.561], [2.518, 5.036, -3.561], [0.0, 7.553, -3.561], [0.0, 0.0, -3.561], [0.0, 2.518, -3.561], [5.036, 5.036, -3.561], [2.518, 8.812, -2.67], [2.518, 1.259, -2.67], [2.518, 3.777, -2.67], [2.518, 6.294, -2.67], [0.0, 8.812, -2.67], [0.0, 1.259, -2.67], [5.036, 3.777, -2.67], [5.036, 6.294, -2.67], [3.777, 6.294, -1.78], [3.777, 8.812, -1.78], [3.777, 1.259, -1.78], [3.777, 3.777, -1.78], [1.259, 6.294, -1.78], [1.259, 8.812, -1.78], [1.259, 1.259, -1.78], [1.259, 3.777, -1.78], [3.777, 7.553, -0.89], [3.777, 10.071, -0.89], [3.777, 2.518, -0.89], [3.777, 5.036, -0.89], [1.259, 7.553, -0.89], [1.259, 10.071, -0.89], [1.259, 2.518, -0.89], [1.259, 5.036, -0.89], [0.0, 5.036, 0.0], [0.0, 7.553, 0.0], [0.0, 0.0, 0.0], [0.0, 2.518, 0.0], [2.518, 5.036, 0.0], [2.518, 7.553, 0.0], [2.518, 0.0, 0.0], [2.518, 2.518, 0.0], [0.0, 6.294, 0.89], [0.0, 8.812, 0.89], [0.0, 1.259, 0.89], [5.036, 3.777, 0.89], [2.518, 6.294, 0.89], [2.518, 8.812, 0.89], [2.518, 1.259, 0.89], [2.518, 3.777, 0.89], [1.259, 3.777, 1.78], [1.259, 6.294, 1.78], [1.259, 8.812, 1.78], [1.259, 1.259, 1.78], [3.777, 3.777, 1.78], [3.777, 6.294, 1.78], [3.777, 8.812, 1.78], [3.777, 1.259, 1.78], [1.259, 5.036, 2.67], [1.259, 7.553, 2.67], [1.259, 0.0, 2.67], [1.259, 2.518, 2.67], [3.777, 5.036, 2.67], [3.777, 7.553, 2.67], [3.777, 0.0, 2.67], [3.777, 2.518, 2.67], [2.518, 2.518, 3.561], [2.518, 5.036, 3.561], [2.518, 7.553, 3.561], [2.518, 0.0, 3.561], [5.036, 2.518, 3.561], [5.036, 5.036, 3.561], [5.036, 7.553, 3.561], [0.0, 0.0, 3.561], [2.516, 6.308, 4.448], [2.519, 3.763, 4.449], [0.003, 1.273, 4.449], [2.521, 8.799, 4.451], [2.517, 1.272, 4.447], [0.002, 3.763, 4.449], [-0.001, 6.307, 4.45], [5.038, 8.798, 4.45], [3.777, 1.273, 5.337], [1.26, 1.268, 5.336], [3.774, 6.311, 5.338], [1.26, 3.762, 5.339], [1.258, 6.31, 5.336], [3.778, 3.765, 5.335], [3.779, 8.801, 5.339], [1.262, 8.796, 5.341], [1.258, 5.038, 6.174], [3.775, 5.036, 6.177], [3.775, 10.072, 6.181], [1.261, 0.001, 6.179], [1.254, 7.549, 6.282], [3.777, 2.521, 6.278], [1.258, 2.512, 6.276], [3.776, 7.556, 6.278], [2.514, 5.04, 7.032], [0.002, 5.034, 7.028], [2.516, 0.003, 7.035], [5.037, 10.076, 7.032], [2.516, 7.56, 7.203], [5.037, 2.514, 7.206], [-0.004, 7.549, 7.209], [2.517, 2.521, 7.204], [2.51, 6.206, 8.018], [2.512, 3.873, 8.018], [-0.006, 6.196, 8.018], [2.512, 8.909, 8.02], [-0.004, 3.87, 8.015], [5.032, 8.906, 8.016], [5.038, 1.165, 8.025], [2.515, 1.168, 8.022], [1.253, 5.849, 8.83], [3.77, 5.838, 8.828], [3.773, 9.262, 8.83], [3.772, 4.22, 8.832], [1.254, 9.265, 8.829], [1.252, 4.233, 8.827], [1.261, 0.807, 8.838], [3.776, 0.806, 8.833], [1.259, 6.279, 9.834], [3.771, 6.268, 9.832], [1.247, 8.836, 9.832], [1.242, 3.802, 9.829], [3.771, 3.798, 9.837], [3.77, 8.837, 9.835], [1.274, 1.23, 9.845], [3.785, 1.23, 9.839], [0.119, 2.907, 12.755], [2.641, 9.559, 12.765], [2.641, 3.922, 13.665], [0.129, 8.543, 13.668], [3.896, 6.234, 13.998], [1.376, 6.23, 13.998], [1.375, 1.201, 14.273], [3.894, 1.2, 14.273], [0.116, 4.079, 14.964], [2.631, 8.387, 14.97], [2.634, 2.876, 15.866], [0.115, 9.59, 15.865], [2.638, 5.507, 16.288], [0.112, 6.955, 16.29], [0.116, 2.034, 16.811], [2.631, 0.358, 16.812], [0.115, 4.584, 17.368], [2.63, 7.872, 17.369], [2.637, 3.466, 18.246], [0.113, 8.994, 18.246], [1.373, 1.197, 18.936], [3.891, 1.195, 18.936], [1.372, 6.229, 18.941], [3.891, 6.232, 18.942], [2.631, 8.998, 19.629], [0.115, 3.462, 19.633], [0.116, 7.873, 20.514], [2.63, 4.585, 20.514], [0.116, 0.359, 21.06], [2.63, 2.03, 21.063], [2.63, 6.954, 21.596], [0.113, 5.505, 21.596]]}, "structure_relaxed_in_r2scan": {"lattice_angstrom": [[5.035, 0.0, 0.0], [0.0, 10.071, 0.0], [2.628, 3.664, 36.913]], "species": ["Si", "Si", "W", "W", "W", "W", "Si", "Si", "W", "W", "Si", "Si", "H", "H", "H", "H", "H", "H", "H", "H", "C", "C", "C", "C", "C", "C", "C", "C", "C", "C", "C", "C", "C", "C", "C", "C", "C", "C", "C", "C", "C", "C", "C", "C", "C", "C", "C", "C", "C", "C", "C", "C", "C", "C", "C", "C", "C", "C", "C", "C", "C", "C", "C", "C", "C", "C", "C", "C", "C", "C", "C", "C", "C", "C", "C", "C", "C", "C", "C", "C", "C", "C", "C", "C", "C", "C", "C", "C", "C", "C", "C", "C", "C", "C", "C", "C", "C", "C", "C", "C", "C", "C", "C", "C", "C", "C", "C", "C", "C", "C", "C", "C", "C", "C", "C", "C", "C", "C", "C", "C", "C", "C", "C", "C", "C", "C", "C", "C", "C", "C", "C", "C", "C", "C", "C", "C", "C", "C", "C", "C", "C", "C", "C", "C", "C", "C", "C", "C", "C", "C", "C", "C", "C", "C", "C", "C", "C", "C", "C", "C", "C", "C", "C", "C", "C", "C", "C", "C", "C", "C", "C", "C", "C", "C", "C", "C", "C", "C", "C", "C", "H", "H", "H", "H", "H", "H", "H", "H", "Si", "Si", "W", "W", "Si", "Si", "W", "W", "W", "W", "Si", "Si", "W", "W", "W", "W", "Si", "Si", "W", "W", "Si", "Si", "W", "W", "W", "W", "Si", "Si", "W", "W", "W", "W"], "cartesian_positions_angstrom": [[0.006, 5.921, -14.921], [2.524, 9.281, -14.922], [0.006, 0.417, -14.012], [2.523, 4.715, -14.011], [1.264, 7.602, -13.341], [3.782, 7.601, -13.341], [3.782, 2.565, -13.007], [1.264, 2.566, -13.007], [0.005, 4.916, -12.741], [2.522, 0.213, -12.741], [0.006, 9.323, -11.818], [2.523, 5.879, -11.815], [3.777, 2.539, -8.954], [1.26, 2.542, -8.95], [3.777, 7.581, -8.95], [1.259, 10.046, -8.943], [1.264, 5.01, -8.95], [1.258, 7.583, -8.952], [3.774, 10.049, -8.946], [3.771, 5.012, -8.949], [3.779, 2.965, -7.947], [1.258, 9.626, -7.934], [3.78, 8.004, -7.941], [1.256, 2.967, -7.943], [3.776, 9.624, -7.939], [1.258, 4.588, -7.942], [1.256, 8.004, -7.943], [3.777, 4.589, -7.941], [2.518, 2.608, -7.137], [5.034, 2.61, -7.131], [2.519, 9.979, -7.127], [2.519, 7.641, -7.132], [5.033, 9.982, -7.127], [5.034, 7.642, -7.126], [2.517, 4.941, -7.131], [5.036, 4.943, -7.13], [5.035, 1.262, -6.322], [2.519, 1.261, -6.32], [2.518, 6.29, -6.32], [5.034, 6.292, -6.32], [5.034, 3.777, -6.145], [0.0, 8.814, -6.143], [2.518, 8.808, -6.142], [2.517, 3.772, -6.143], [1.258, 6.297, -5.394], [3.779, 1.259, -5.393], [1.258, 1.257, -5.394], [3.777, 6.298, -5.394], [1.259, 8.812, -5.293], [3.777, 8.813, -5.294], [3.778, 3.778, -5.293], [1.256, 3.776, -5.296], [1.258, 0.009, -4.449], [1.258, 7.543, -4.449], [3.776, 5.049, -4.453], [3.776, 0.01, -4.45], [3.776, 7.545, -4.45], [1.261, 5.044, -4.454], [3.777, 2.509, -4.45], [1.26, 2.508, -4.452], [2.518, 7.553, -3.561], [2.518, 0.0, -3.561], [2.518, 2.518, -3.561], [2.518, 5.036, -3.561], [0.0, 7.553, -3.561], [0.0, 0.0, -3.561], [0.0, 2.518, -3.561], [5.036, 5.036, -3.561], [2.518, 8.812, -2.67], [2.518, 1.259, -2.67], [2.518, 3.777, -2.67], [2.518, 6.294, -2.67], [0.0, 8.812, -2.67], [0.0, 1.259, -2.67], [5.036, 3.777, -2.67], [5.036, 6.294, -2.67], [3.777, 6.294, -1.78], [3.777, 8.812, -1.78], [3.777, 1.259, -1.78], [3.777, 3.777, -1.78], [1.259, 6.294, -1.78], [1.259, 8.812, -1.78], [1.259, 1.259, -1.78], [1.259, 3.777, -1.78], [3.777, 7.553, -0.89], [3.777, 10.071, -0.89], [3.777, 2.518, -0.89], [3.777, 5.036, -0.89], [1.259, 7.553, -0.89], [1.259, 10.071, -0.89], [1.259, 2.518, -0.89], [1.259, 5.036, -0.89], [0.0, 5.036, 0.0], [0.0, 7.553, 0.0], [0.0, 0.0, 0.0], [0.0, 2.518, 0.0], [2.518, 5.036, 0.0], [2.518, 7.553, 0.0], [2.518, 0.0, 0.0], [2.518, 2.518, 0.0], [0.0, 6.294, 0.89], [0.0, 8.812, 0.89], [0.0, 1.259, 0.89], [5.036, 3.777, 0.89], [2.518, 6.294, 0.89], [2.518, 8.812, 0.89], [2.518, 1.259, 0.89], [2.518, 3.777, 0.89], [1.259, 3.777, 1.78], [1.259, 6.294, 1.78], [1.259, 8.812, 1.78], [1.259, 1.259, 1.78], [3.777, 3.777, 1.78], [3.777, 6.294, 1.78], [3.777, 8.812, 1.78], [3.777, 1.259, 1.78], [1.259, 5.036, 2.67], [1.259, 7.553, 2.67], [1.259, 0.0, 2.67], [1.259, 2.518, 2.67], [3.777, 5.036, 2.67], [3.777, 7.553, 2.67], [3.777, 0.0, 2.67], [3.777, 2.518, 2.67], [2.518, 2.518, 3.561], [2.518, 5.036, 3.561], [2.518, 7.553, 3.561], [2.518, 0.0, 3.561], [5.036, 2.518, 3.561], [5.036, 5.036, 3.561], [5.036, 7.553, 3.561], [0.0, 0.0, 3.561], [2.52, 6.308, 4.452], [2.514, 3.763, 4.451], [0.002, 1.273, 4.45], [2.517, 8.799, 4.452], [2.518, 1.272, 4.45], [-0.001, 3.763, 4.452], [-0.001, 6.308, 4.451], [5.034, 8.798, 4.452], [3.778, 1.274, 5.338], [1.26, 1.271, 5.34], [3.778, 6.311, 5.342], [1.257, 3.758, 5.343], [1.26, 6.303, 5.342], [3.774, 3.765, 5.341], [3.775, 8.798, 5.344], [1.258, 8.798, 5.342], [1.262, 5.03, 6.177], [3.78, 5.038, 6.179], [3.774, 10.073, 6.178], [1.259, -0.0, 6.176], [1.258, 7.552, 6.284], [3.773, 2.517, 6.284], [1.255, 2.513, 6.284], [3.774, 7.552, 6.287], [2.519, 5.033, 7.03], [0.005, 5.034, 7.028], [2.516, -0.002, 7.027], [5.036, 10.069, 7.026], [2.516, 7.55, 7.213], [5.033, 2.517, 7.211], [-0.002, 7.55, 7.211], [2.514, 2.514, 7.211], [2.52, 6.197, 8.021], [2.517, 3.866, 8.019], [0.002, 6.199, 8.019], [2.515, 8.903, 8.016], [0.002, 3.869, 8.018], [5.039, 8.903, 8.015], [5.031, 1.163, 8.016], [2.517, 1.161, 8.018], [1.259, 5.843, 8.828], [3.78, 5.842, 8.831], [3.777, 9.255, 8.822], [3.777, 4.221, 8.828], [1.259, 9.262, 8.828], [1.26, 4.224, 8.828], [1.255, 0.81, 8.828], [3.775, 0.804, 8.828], [1.259, 6.272, 9.833], [3.781, 6.268, 9.838], [1.259, 8.838, 9.834], [1.26, 3.795, 9.833], [3.775, 3.797, 9.835], [3.776, 8.83, 9.829], [1.249, 1.232, 9.837], [3.776, 1.225, 9.837], [0.117, 2.917, 12.776], [2.635, 9.541, 12.779], [2.634, 3.877, 13.701], [0.117, 8.582, 13.702], [3.893, 6.23, 13.969], [1.375, 6.23, 13.969], [1.376, 1.194, 14.302], [3.893, 1.194, 14.302], [0.116, 4.08, 14.973], [2.634, 8.379, 14.975], [2.634, 2.874, 15.883], [0.116, 9.584, 15.883], [2.635, 5.504, 16.283], [0.115, 6.954, 16.284], [0.116, 2.018, 16.829], [2.633, 0.37, 16.83], [0.116, 4.58, 17.366], [2.634, 7.878, 17.368], [2.634, 3.494, 18.239], [0.116, 8.965, 18.239], [1.375, 1.194, 18.938], [3.893, 1.194, 18.937], [1.375, 6.229, 18.937], [3.892, 6.229, 18.938], [2.633, 8.965, 19.636], [0.116, 3.494, 19.636], [0.116, 7.878, 20.508], [2.633, 4.581, 20.508], [0.116, 0.369, 21.045], [2.634, 2.018, 21.044], [2.633, 6.955, 21.592], [0.116, 5.504, 21.592]]}}], "notes_on_the_results": {"notes": ["at hole barriers under 0.59 eV the Fermi level is inside r²SCAN's own valence band, whose holes may hold the barrier up", "the search could add or remove atoms at the chemical potentials given, as if from a reservoir, and the interface energy includes what that gained; had the two crystals been their only source, with pure elements left over, the same cells would give 2.34 J/m², or less if those elements reacted in turn"]}, "run_times": ["structure search with the learned potential PET-MAD, 2 runs (220 to 246 atoms): 998 to 1,134 s each on 16 vCPUs (Intel Xeon).", "r²SCAN relaxation in our DFT code (220 atoms): 284 s on 16 vCPUs (AMD EPYC).", "r²SCAN single point in our DFT code (220 atoms): 588 s on 16 vCPUs (AMD EPYC)."]}